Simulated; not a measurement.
{"formula": "SnSb4Se7", "space_group": "P2_1/m", "property": "refractive index and optical absorption", "method": {"name": "r²SCAN+rVV10 by independent particles, moved to HSE06's gap, without excitons, local fields, phonons or spin–orbit coupling", "program": "dft", "known_error": "In our tests on 54 crystals with direct gaps over 1.2 eV, it missed the refractive index measured below the gap by 3% on average, while Abbe numbers were about a quarter too high, and absorption near the edge was often only half the measured."}, "notes": ["Local fields would lower the index and the absorption most for light polarised perpendicular to its chains. If p, d or f levels of Sb form a band edge, spin–orbit coupling mixes them, which can brighten a weak or forbidden transition, though not one that parity forbids, and can shrink the spread between polarisations.", "Coordinates of k are in the reciprocal axes of the conventional cell."], "caution": "Some of these results are doubtful; see the notes after them.", "values": {"refractive_index_at_long_wavelengths": 3.95, "electronic_permittivity": 15.6, "refractive_index_at_589_nm": 5.22, "refractive_index_at_589_nm_by_polarisation": {"nearly perpendicular to the ab plane": 4.05, "at 4° from a": 5.34, "along b": 6.08}, "birefringence_at_long_wavelengths": 0.708, "birefringence_at_589_nm": 2.023, "abbe_number": null, "onset_of_direct_absorption_at_1_per_μm_eV": 1.14, "onset_above_band_gap_eV": 0.43, "onset_of_direct_absorption_at_10_per_μm_eV": 1.79, "direct_absorption_at_589_nm_per_μm": 33, "efficiency_of_an_ideal_solar_cell_0.5_μm_thick_by_direct_absorption_percent": 16.9}, "structure": {"cell": {"a": 11.651, "b": 4.019, "c": 14.764, "beta": 104.55}, "sites": [["Sn", "2e", 0.1232, 0.25, 0.2809], ["Sb", "2e", 0.4238, 0.25, 0.8779], ["Sb", "2e", 0.5526, 0.25, 0.617], ["Sb", "2e", 0.8341, 0.25, 0.0248], ["Sb", "2e", 0.8455, 0.25, 0.4612], ["Se", "2e", 0.0241, 0.25, 0.8939], ["Se", "2e", 0.0171, 0.25, 0.6143], ["Se", "2e", 0.2689, 0.25, 0.4605], ["Se", "2e", 0.3869, 0.25, 0.0442], ["Se", "2e", 0.5568, 0.25, 0.3204], ["Se", "2e", 0.7278, 0.25, 0.7643], ["Se", "2e", 0.7485, 0.25, 0.1761]], "relaxed_in": "r²SCAN+rVV10", "starting_structure": "a guess, made by putting other elements into another crystal's structure, and relaxing or resizing it with learned potentials"}, "ground_state": {"method": "r²SCAN+rVV10", "program": "dft", "energy_above_hull_meV_per_atom": 8, "magnetic_order": "none"}, "notes_on_the_results": {"notes": ["Every transition is moved up by 0.27 eV, which makes the least direct gap 0.98 eV, as in HSE06. The band gap in HSE06 is 0.71 eV, and without phonons nothing is absorbed between the two.", "The transition across r²SCAN+rVV10's least direct gap, at a point near k = (0.17, 0, −0.22), is weak: its Kane energy 2|p|²/m is 0.07 eV, as a mean over polarisations. The first transition at that point whose mean Kane energy is 1 eV or more lies 1.00 eV higher.", "Some polarisation reaches 1 per μm at 1.11 eV, and at 1.37 eV all of them do, a spread of 0.26 eV. The first polarisation lies at 45° from c and the last along b, 90° apart.", "Up to 8 eV, the mean ε₂, smoothed by 0.1 eV, has a peak of 24 at 3.1 eV.", "Light of 589 nm lies above the direct gap, so the index there is the real part of a complex one, which we haven't tested and which can change fast with the wavelength. The mean index doesn't rise from 656 nm to 486, where it is 5.20 and 4.85, so it has no Abbe number.", "Sunlight (AM1.5G) offers 60.0 mA/cm² above the band gap of 0.71 eV, of which a film 500 nm thick on a mirror, with no reflection at its front, absorbs 42.9 by direct transitions. With only the radiative loss of a perfect absorber with that gap, a film's efficiency would be 16.9%.", "Spin–orbit coupling, which is left out, narrows the least direct gap by 0.07 eV, and may move the onsets by as much.", "The onsets share the error of HSE06's gap. In our tests on 27 semiconductors to which it gave under 1 eV, HSE06 missed the measured gap by 0.2 eV on average.", "The remaining notes are on the crystal's structure and ground state.", "In r²SCAN+rVV10, a gap as narrow as this crystal's is often half the real one, or less."]}, "run_times": {"this_property": ["HSE06 single point with band energies (24 atoms, 18 k-points, bands at 5 k-points): 51 s on 32 vCPUs (Intel Xeon).", "r²SCAN+rVV10 single point with independent-particle optics (24 atoms, 56 k-points, 28-point k-mesh for the optics, 305 bands, k·p interpolation between the k-points): 33 s on 16 vCPUs (AMD EPYC).", "r²SCAN+rVV10 single point with independent-particle optics (24 atoms, 56 k-points, 1 k-point for the optics, 37 empty bands): 50 s on 16 vCPUs (Intel Xeon).", "Together these used 49 vCPU-minutes."]}}